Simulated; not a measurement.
{"formula": "BaThBr6", "space_group": "Pmma", "property": "Seebeck coefficient against doping and temperature", "of": {"carriers": "electrons"}, "method": {"name": "Boltzmann equation at a constant relaxation time, on r²SCAN's bands with spin–orbit coupling and without rVV10", "program": "The DFT code and BoltzTraP2 26.3.1", "known_error": "In our only tests with gaps over 1 eV in r²SCAN, on three oxides and TiCoSb, whose gaps reach 2.2 eV, it fell short of all 14 measured coefficients, typically by a third. Our checks add no k-points between the lines that a note describes, so a value can occasionally be off by several times what they show, above all where many bands cross near an edge, as in a supercell."}, "notes": ["Each mass is that of one parabolic band with as many electrons and the same conductivity or Seebeck coefficient.", "The values without an axis are for grains of all orientations side by side.", "While one sign of carrier conducts, the coefficient depends on how the relaxation time changes with energy, and not on its length. The second set of values has scattering in proportion to the density of states, which in doped crystals missed measurements by more, nearly always falling short, and sometimes had the wrong sign.", "Doping only moves the Fermi level in the static crystal's bands, which is crude at 10²¹ per cm³. Phonon drag and polarons are left out, and whether the crystal can be so doped or so heated isn't calculated.", "The remaining notes are on the crystal's structure and ground state.", "The gap of a halide in r²SCAN+rVV10 is typically 25 to 35% too narrow, by our tests.", "With spin–orbit coupling a gap in r²SCAN+rVV10 is usually too narrow, so it needn't be nearer the real one than the gap without."], "caution": "Some of these results are doubtful; see the notes after them.", "values": {"net_doping_per_cm3": [1e+18, 1e+19, 1e+20, 1e+21], "seebeck_coefficient_microvolt_per_K": {"300 K": [-720, -522, -324, -131], "600 K": [-781, -583, -384, -186], "900 K": [-825, -627, -428, -232]}, "seebeck_coefficient_with_scattering_by_density_of_states_microvolt_per_K": {"300 K": [-676, -477, -280, -93], "600 K": [-764, -565, -367, -175], "900 K": [-832, -634, -436, -245]}, "seebeck_coefficient_by_axis_microvolt_per_K": {"a": {"300 K": [-674, -475, -276, -68], "600 K": [-731, -532, -333, -130], "900 K": [-769, -571, -372, -172]}, "b": {"300 K": [-748, -549, -351, -153], "600 K": [-797, -599, -400, -201], "900 K": [-839, -640, -442, -245]}, "c": {"300 K": [-666, -468, -269, -72], "600 K": [-729, -530, -331, -128], "900 K": [-762, -564, -365, -163]}}, "conductivity_over_relaxation_time_1e18_per_ohm_m_s": {"300 K": [0.0014, 0.014, 0.13, 1.0], "600 K": [0.00068, 0.0067, 0.066, 0.58], "900 K": [0.00045, 0.0045, 0.045, 0.41]}, "conductivity_over_relaxation_time_by_axis_1e18_per_ohm_m_s": {"a": {"300 K": [0.00084, 0.0083, 0.079, 0.48], "600 K": [0.00028, 0.0028, 0.027, 0.21], "900 K": [0.00015, 0.0015, 0.014, 0.12]}, "b": {"300 K": [0.0026, 0.026, 0.26, 2.3], "600 K": [0.0015, 0.015, 0.15, 1.4], "900 K": [0.0011, 0.011, 0.11, 1.0]}, "c": {"300 K": [0.00064, 0.0064, 0.06, 0.35], "600 K": [0.00021, 0.0021, 0.02, 0.15], "900 K": [0.00011, 0.0011, 0.011, 0.087]}}, "fermi_level_above_the_conduction_band_bottom_eV": {"300 K": [-0.17, -0.11, -0.05, 0.02], "600 K": [-0.4, -0.28, -0.16, -0.03], "900 K": [-0.64, -0.46, -0.28, -0.1]}, "conductivity_mass_in_electron_masses": {"300 K": [21, 21, 21, 27], "600 K": [42, 42, 42, 49], "900 K": [62, 62, 63, 69]}, "seebeck_mass_in_electron_masses": {"300 K": [5.8, 5.8, 5.7, 5.1], "600 K": [4.6, 4.6, 4.6, 4.3], "900 K": [4.3, 4.3, 4.3, 4.2]}, "highest_power_factor_over_relaxation_time_1e10_W_per_m_K2_s": {"300 K": 2.1, "600 K": 2.0, "900 K": 2.2}, "doping_at_that_power_factor_per_cm3": {"300 K": 5e+20, "600 K": 9e+20, "900 K": 1e+21}, "seebeck_coefficient_at_that_power_factor_microvolt_per_K": {"300 K": -191, "600 K": -196, "900 K": -232}, "gap_of_these_bands_eV": 2.8}, "structure": {"cell": {"a": 9.434, "b": 4.545, "c": 11.584}, "sites": [["Ba", "2e", 0.25, 0, 0.2472], ["Th", "2f", 0.25, 0.5, 0.7682], ["Br", "2e", 0.25, 0, 0.5899], ["Br", "2f", 0.25, 0.5, 0.0405], ["Br", "4i", 0.0717, 0, 0.8622], ["Br", "4j", 0.0366, 0.5, 0.3497]], "relaxed_in": "r²SCAN+rVV10", "starting_structure": "a calculated one from the Materials Project"}, "ground_state": {"method": "r²SCAN+rVV10", "program": "dft", "energy_above_hull_meV_per_atom": 45, "magnetic_order": "none"}, "notes_on_the_results": {"notes": ["The electrons are so heavy that they may hop rather than move in bands, which the calculation assumes.", "The bands have a gap of 2.80 eV, against a gap of 2.96 eV without spin–orbit coupling. r²SCAN puts empty f bands too low and filled ones too high, so these results would be unreliable if the narrow f bands of Th lay near a band edge, which this calculation doesn't tell.", "Within 0.3 eV of their bottom, the conduction bands have minima at the zone-boundary point k = (0, 0.5, 0) (one valley), at the zone-boundary point k = (0.5, 0.5, 0.5) (one valley, 0.04 eV higher), at the zone-boundary point k = (0, 0, 0.5) (one valley, 0.10 eV higher), at the zone-boundary point k = (0, 0.5, 0) (one valley, 0.18 eV higher) and further off at other points. Here k is in the reciprocal axes of the conventional cell. Valleys with a barrier of under 15 meV between them count as one. Where two bands cross, the interpolation can make the crossing look like a valley.", "The sums count the calculated bands' states within 1.2 eV of the band edges, with BoltzTraP2's limit on the Fermi function's argument (fd._FD_XMAX) set to 60. For the second set, our script finds the mean squared velocity at each energy in bins of 0.005 meV, on up to eight randomly shifted k-meshes.", "BoltzTraP2 interpolated the bands from 207 k-points that symmetry leaves distinct, and misses further points near the edges by about 1 meV. The crystal's lattice planes lie up to 11.6 Å apart, so each k-point near a band edge was put on a line of 16 across the zone, at right angles to those planes. As a check, the sums were repeated with lines of half as many, and with a Fourier series that is smoother from one line to the next, each time with other random shifts. That changes the given tables of Seebeck coefficients and conductivities by 2% or less, with a coefficient's size taken as at least 86 μV/K and at most 500.", "The highest power factor is sought among the dopings of 10¹⁷ to 10²¹ per cm³ that give the coefficient the carriers' own sign, and leave the Fermi level within 0.5 eV of the gap. At 900 K it is still rising at one of those limits."]}, "run_times": {"this_property": ["r²SCAN single point, 2 runs (16 atoms): 12 s (20 k-points) and 25 s (84 k-points) on 4 vCPUs (AMD EPYC).", "r²SCAN single point with band energies, 2 runs (16 atoms, 20 k-points): 8 s (bands at 26 k-points) and 18 s (bands at 55 k-points) on 16 vCPUs (AMD EPYC).", "r²SCAN+SOC single point with band energies, 2 runs (16 atoms, 20 k-points): 22 s (bands at 24 k-points) and 43 s (bands at 52 k-points) on 16 vCPUs (AMD EPYC).", "r²SCAN+SOC single point with band energies (16 atoms, 20 k-points, bands at 177 k-points): 4.8 min on 16 vCPUs (Intel Xeon).", "BoltzTraP2, band interpolation and Boltzmann transport, 3 runs (16 atoms, 27 bands): from 19 s (115 irreducible k-points) to 24 s (207 irreducible k-points) on 4 vCPUs (Intel Xeon), summing to 66 s.", "BoltzTraP2, band interpolation and search for valleys (16 atoms, 27 bands, 36 irreducible k-points): 3 s on 4 vCPUs (AMD EPYC).", "Together these used 1.8 vCPU-hours."]}}